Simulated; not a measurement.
{"formula": "BiSc(BO3)2", "space_group": "R-3", "property": "electric field gradients and quadrupole couplings", "method": {"name": "r²SCAN", "program": "dft", "known_error": "In our tests on 74 crystals, 83 quadrupole couplings of various elements lay typically 10% from the measured ones, and within 25% four times in five, though small ones can be far off."}, "notes": ["The gradients are for atoms at rest. Vzz is the tensor's principal value of largest size. A coupling is the size of eQVzz/h, for the isotope's tabulated quadrupole moment Q (Stone, IAEA, INDC(NDS)-0833, 2021, and for Bi arXiv:2503.19488). The gradients are calculated with harder PAW data than usual, which can change the gradients at elements other than Bi by about a tenth.", "Spin–orbit coupling is left out, which can move the gradients at and beside Bi. In our tests it moved some heavy elements' by next to nothing, and Bi's in Bi₂Se₃ by over half.", "The remaining notes are on the crystal's structure and ground state.", "With spin–orbit coupling a gap in r²SCAN is usually too narrow, so it needn't be nearer the real one than the gap without."], "values": {"sites": {"Bi": {"Vzz_1e21_V_per_m2": -8.17, "asymmetry": 0.0, "Vzz_axis": "along c", "isotope": "209Bi", "quadrupole_coupling_size_MHz": 83.3, "highest_NQR_line_MHz": 13.9}, "Sc": {"Vzz_1e21_V_per_m2": -1.39, "asymmetry": 0.0, "isotope": "45Sc", "quadrupole_coupling_size_MHz": 7.38, "highest_NQR_line_MHz": 1.58}, "B": {"Vzz_1e21_V_per_m2": 3.16, "asymmetry": 0.0, "isotope": "11B", "quadrupole_coupling_size_MHz": 3.1, "highest_NQR_line_MHz": 1.55}, "O": {"Vzz_1e21_V_per_m2": -5.84, "asymmetry": 0.69, "isotope": "17O", "quadrupole_coupling_size_MHz": 3.62, "highest_NQR_line_MHz": 1.01}}}, "structure": {"cell": {"a": 4.949, "c": 16.133}, "sites": [["Bi", "3a", 0, 0, 0], ["Sc", "3b", 0, 0, 0.5], ["B", "6c", 0, 0, 0.2438], ["O", "18f", 0.0341, 0.2937, 0.2448]], "relaxed_in": "r²SCAN", "starting_structure": "a calculated one, made by putting other elements into a structure from the Materials Project or the Crystallography Open Database and relaxing it with the learned potential PET-OMat"}, "ground_state": {"method": "r²SCAN", "program": "dft", "energy_above_hull_meV_per_atom": 0, "magnetic_order": "none"}, "notes_on_the_results": {"notes": ["By Löwdin's projections, Bi's p orbital along the axis of Vzz holds 0.49 electrons, and the two across it 0.45 each on average. These counts move charge from anions to cations, so they compare only between sites with like neighbours, and to about 0.03 electron. In our tests an imbalance of under 0.2 electron followed the gradient poorly.", "The remaining notes are on the crystal's structure and ground state.", "Without spin–orbit coupling, a wide gap in r²SCAN of an oxide of Bi is typically within about 10% of the measured edge of absorption."]}, "run_times": {"this_property": ["r²SCAN single point with electric field gradients (10 atoms, 432 k-points, 800 eV cutoff): 14 s on 4 vCPUs (AMD EPYC).", "r²SCAN single point (10 atoms, 432 k-points): 10 s on 4 vCPUs (AMD EPYC).", "Together these used 96 vCPU-seconds."]}}